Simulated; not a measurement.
{"formula": "AuSb2S2", "space_group": "P2_1/m", "property": "Seebeck coefficient against doping and temperature", "of": {"carriers": "holes"}, "method": {"name": "Boltzmann equation at a constant relaxation time, on r²SCAN's bands with spin–orbit coupling and without rVV10", "program": "The DFT code and BoltzTraP2 26.3.1", "known_error": "In our tests on six undoped semimetals at 300 K, it had the wrong sign in four, and missed the measured coefficients by 9 to 177 μV/K. In later tests with the DFT code on ScAs and WSi₂, whose bands overlap by over 1 eV, it had the right signs, and missed their small coefficients by up to 7 μV/K. Our only test on a doped crystal whose bands overlap by over 0.1 eV in r²SCAN was Cu₃SbSe₄, which is really a semiconductor, and there it missed measured coefficients by up to 340 μV/K. Our checks add no k-points between the lines that a note describes, so a value can occasionally be off by several times what they show, above all where many bands cross near an edge, as in a supercell."}, "notes": ["Each mass is that of one parabolic band with as many holes and the same conductivity or Seebeck coefficient. Those are of the holes alone, and count the undoped crystal's own among them.", "While one sign of carrier conducts, the coefficient depends on how the relaxation time changes with energy, and not on its length. The second set of values has scattering in proportion to the density of states, which in doped crystals missed measurements by more, nearly always falling short, and sometimes had the wrong sign. Among undoped semimetals it had the measured sign in CoSi, NbP, NbAs, TaAs and ScAs, but on r²SCAN's bands not in Fe₂VAl.", "Doping only moves the Fermi level in the static crystal's bands, which is crude at 10²¹ per cm³. Phonon drag and polarons are left out, and whether the crystal can be so doped or so heated isn't calculated."], "caution": "Some of these results are doubtful; see the notes after them.", "structure": {"cell": {"a": 5.853, "b": 3.929, "c": 11.334, "beta": 88.09}, "sites": [["Au", "2e", 0.0506, 0.25, 0.0742], ["Sb", "2e", 0.6516, 0.25, 0.3732], ["Sb", "2e", 0.892, 0.25, 0.7755], ["S", "2e", 0.2615, 0.25, 0.4603], ["S", "2e", 0.472, 0.25, 0.7822]], "relaxed_in": "r²SCAN+rVV10", "starting_structure": "a calculated one from the Alexandria database"}, "values": {"net_doping_per_cm3": [1e+18, 1e+19, 1e+20, 1e+21], "seebeck_coefficient_microvolt_per_K": {"300 K": [2, 2, 2, 1], "600 K": [4, 4, 4, 3], "900 K": [5, 5, 5, 5]}, "seebeck_coefficient_with_scattering_by_density_of_states_microvolt_per_K": {"300 K": [15, 15, 15, 2], "600 K": [15, 15, 15, 5], "900 K": [15, 15, 15, 6]}, "seebeck_coefficient_by_axis_microvolt_per_K": {"best conducting": {"300 K": [-1, -1, -1, -1], "600 K": [-2, -2, -2, -1], "900 K": [-1, -1, -1, 0]}, "second": {"300 K": [18, 17, 16, 5], "600 K": [28, 28, 27, 13], "900 K": [35, 35, 34, 22]}, "third": {"300 K": [-13, -13, -11, 3], "600 K": [-16, -16, -14, 3], "900 K": [-29, -29, -26, -1]}}, "conductivity_over_relaxation_time_1e18_per_ohm_m_s": {"300 K": [120, 120, 120, 120], "600 K": [120, 120, 120, 120], "900 K": [120, 120, 120, 120]}, "conductivity_over_relaxation_time_by_axis_1e18_per_ohm_m_s": {"best conducting": {"300 K": [280, 280, 280, 270], "600 K": [280, 280, 280, 270], "900 K": [280, 280, 280, 280]}, "second": {"300 K": [70, 70, 72, 86], "600 K": [69, 69, 71, 85], "900 K": [69, 69, 70, 84]}, "third": {"300 K": [8.4, 8.4, 8.2, 8.0], "600 K": [8.7, 8.6, 8.5, 8.2], "900 K": [9.1, 9.1, 9.0, 8.4]}}, "undoped_seebeck_coefficient_microvolt_per_K": {"300 K": 2, "600 K": 4, "900 K": 5}, "undoped_seebeck_coefficient_with_scattering_by_density_of_states_microvolt_per_K": {"300 K": 15, "600 K": 15, "900 K": 15}, "undoped_seebeck_coefficient_by_axis_microvolt_per_K": {"best conducting": {"300 K": -1, "600 K": -2, "900 K": -1}, "second": {"300 K": 18, "600 K": 28, "900 K": 35}, "third": {"300 K": -13, "600 K": -16, "900 K": -29}}, "undoped_conductivity_over_relaxation_time_1e18_per_ohm_m_s": {"300 K": 120, "600 K": 120, "900 K": 120}, "undoped_conductivity_over_relaxation_time_by_axis_1e18_per_ohm_m_s": {"best conducting": {"300 K": 280, "600 K": 280, "900 K": 280}, "second": {"300 K": 70, "600 K": 69, "900 K": 69}, "third": {"300 K": 8.4, "600 K": 8.7, "900 K": 9.1}}, "undoped_carriers_of_each_sign_per_cm3": {"300 K": 3.4e+21, "600 K": 3.4e+21, "900 K": 3.4e+21}, "fermi_level_below_the_valence_band_top_eV": {"300 K": [0.93, 0.93, 0.94, 1.08], "600 K": [0.93, 0.93, 0.94, 1.08], "900 K": [0.93, 0.93, 0.95, 1.09]}, "conductivity_mass_in_electron_masses": {"300 K": [1.8, 1.8, 1.8, 1.9], "600 K": [1.8, 1.8, 1.8, 1.9], "900 K": [1.7, 1.7, 1.8, 1.9]}, "seebeck_mass_in_electron_masses": {"300 K": [0.43, 0.43, 0.43, 0.36], "600 K": [0.33, 0.33, 0.35, 0.41], "900 K": [0.29, 0.29, 0.31, 0.44]}, "highest_power_factor_over_relaxation_time_1e10_W_per_m_K2_s": {"300 K": null, "600 K": 0.17, "900 K": 0.32}, "doping_at_that_power_factor_per_cm3": {"300 K": null, "600 K": 1e+17, "900 K": 1e+21}, "seebeck_coefficient_at_that_power_factor_microvolt_per_K": {"300 K": null, "600 K": 4, "900 K": 5}, "overlap_of_these_bands_eV": 2.3}, "ground_state": {"method": "r²SCAN+rVV10", "program": "dft", "energy_above_hull_meV_per_atom": 112, "magnetic_order": "none"}, "notes_on_the_results": {"notes": ["The undoped crystal's own electrons and holes change the coefficient by 10 μV/K or more up to 10²¹ per cm³ at 300 K, up to 10²¹ at 600 K and up to 10²¹ at 900 K, and the second set's often at heavier doping and lower temperature too. Those values hang on the overlap, and on giving electrons and holes the same relaxation time. r²SCAN can close a real gap. HSE06 gives these bands no gap.", "The bands have an overlap of 2.30 eV, against an overlap of 2.68 eV without spin–orbit coupling. A narrow gap or an overlap can change much with the method, and these results with it.", "Within 0.3 eV of their top, the valence bands have maxima at the zone-boundary point k = (0, 0, 0.5) (one valley). Here k is in the reciprocal axes of the conventional cell. Valleys with a barrier of under 15 meV between them count as one. Where two bands cross, the interpolation can make the crossing look like a valley.", "The sums count the calculated bands' states within 1.2 eV of the band edges, with BoltzTraP2's limit on the Fermi function's argument (fd._FD_XMAX) set to 60. For the second set, our script finds the mean squared velocity at each energy in bins of 0.005 meV, on up to eight randomly shifted k-meshes.", "BoltzTraP2 interpolated the bands from 3,557 k-points that symmetry leaves distinct, and misses further points in and around the overlap by about 5 meV. The crystal's lattice planes lie up to 11.3 Å apart, so each k-point near a band edge was put on a line of 16 across the zone, at right angles to those planes. As a check, the sums were repeated with lines of half as many, and with a Fourier series that is smoother from one line to the next, and on a coarser mesh of the interpolated bands, each time with other random shifts. That changes the given tables of Seebeck coefficients and conductivities by 2% or less, with a coefficient's size taken as at least 86 μV/K and at most 500. Any that it changes by over 5%, or doesn't give, is null, as is an axis's coefficient wherever its conductivity is. So is any mass or power factor that rests on one, or itself changes by over 10%, or whose best doping isn't settled.", "If the real crystal has a gap, even HSE06 may leave it too narrow or closed, since the structure was relaxed without one, which can move the bonds that set it.", "The undoped values hang on the overlap, and the coefficient above all on the assumption that electrons and holes have the same relaxation time.", "The values without an axis are for grains of all orientations side by side. In so low a symmetry the axes are the conductivity's principal ones, which are found anew at each doping and temperature. It can conduct under 5% as well along the third as it does at best, so the coefficient there is of little use, and a few carriers of the other sign can set it.", "The highest power factor is sought among the dopings of 10¹⁷ to 10²¹ per cm³ that give the coefficient the carriers' own sign, and leave the Fermi level within 0.5 eV of the overlap. At 600 and 900 K it is still rising at one of those limits. At 600 and 900 K its coefficient is under 100 μV/K in size, so the carriers' own conduction of heat would leave a poor thermoelectric."]}, "run_times": {"this_property": ["r²SCAN single point (10 atoms, 32 k-points): 10 s on 4 vCPUs (AMD EPYC).", "r²SCAN single point (10 atoms, 324 k-points): 11 s on 16 vCPUs (AMD EPYC).", "r²SCAN single point with band energies (10 atoms, 180 k-points, bands at 222 k-points): 18 s on 16 vCPUs (AMD EPYC).", "r²SCAN+SOC single point with band energies, 5 runs (10 atoms, 210 k-points): from 30 s (bands at 50 k-points) to 1.7 min (bands at 259 k-points) on 16 vCPUs (Intel Xeon), summing to 6.3 min.", "r²SCAN+SOC single point with band energies, 11 runs (10 atoms, 210 k-points): from 55 s to 4.9 min (both of those: bands at 249 k-points) on 16 vCPUs (Intel Xeon), summing to 22 min.", "BoltzTraP2, band interpolation and Boltzmann transport, 4 runs (10 atoms, 13 bands): from 2.0 min (2,273 irreducible k-points) to 4.6 min (3,557 irreducible k-points) on 16 vCPUs (AMD EPYC), summing to 13 min.", "BoltzTraP2, band interpolation and search for valleys (10 atoms, 13 bands, 826 irreducible k-points): 22 s on 4 vCPUs (AMD EPYC).", "Together these used 11 vCPU-hours."]}}